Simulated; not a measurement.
{"formula": "NbFe4Pd", "space_group": "F-43m", "property": "magnetocrystalline anisotropy and orbital moments", "method": {"name": "r²SCAN with spin–orbit coupling, by second variation with a local stand-in for r²SCAN's exchange–correlation kernel in the spins' response", "program": "dft", "known_error": "We haven't tested its orbital moments against measurements."}, "notes": ["Orbital moments are means over a site's atoms, within atomic spheres, in second variation, and positive where parallel to the atom's spin.", "The finest k-mesh has 512 points, with 56 empty bands and a smearing of 0.1 eV.", "The remaining notes are on the crystal's structure and ground state.", "r²SCAN puts the magnetic metals Cr, Fe and Co too low in energy beside many of their compounds, so one that has been made can seem unstable, most of all where that element is among its competing phases.", "r²SCAN can give a metal moments that are too large, or that the real one lacks, and can choose the wrong order."], "values": {"anisotropy_constant_MJ_per_m3": null, "spin_magnetisation_T": 1.34, "orbital_moments_μB": {"spins along a": {"Nb": -0.032, "Fe": 0.046, "Pd": 0.037}}}, "structure": {"cell": {"a": 6.82}, "sites": [["Nb", "4a", 0, 0, 0], ["Fe", "16e", 0.6259, 0.6259, 0.6259], ["Pd", "4c", 0.25, 0.25, 0.25]], "relaxed_in": "r²SCAN", "starting_structure": "a calculated one from the Alexandria database"}, "ground_state": {"method": "r²SCAN", "program": "dft", "energy_above_hull_meV_per_atom": 52, "magnetic_order": "ferrimagnetic"}, "notes_on_the_results": {"notes": ["Spin–orbit coupling is added to the collinear state by second variation. In r²SCAN the spin moments within atomic spheres are Nb −0.89, Fe 2.62, Pd 0.22 μB.", "The crystal and its order are cubic, so to second order in the coupling no direction is favoured. The fourth-order constant that is left isn't calculated. In a metal it is usually some hundredths of a MJ/m³, but can be much more where an atom has a large orbital moment."]}, "run_times": {"this_property": ["r²SCAN single point with force-theorem magnetic anisotropy (6 atoms, 8×8×8 k-mesh, spin-polarised): 41 s on 4 vCPUs (AMD EPYC)."]}}